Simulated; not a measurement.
{"formula": "CrCoNi2", "space_group": "I-4m2", "property": "optical response and colour of a metal", "method": {"name": "r²SCAN", "program": "dft", "known_error": "In our tests on 21 metals, its reflectance near 633 nm missed the measured one by 4 percentage points in the median, but by 19 to 28 in copper, TiN and AuAl₂, and in an earlier test by 38 in VN."}, "notes": ["The spectrum is that of independent particles, without local fields or spin–orbit coupling. The free electrons' damping isn't calculated, but taken as 0.1 eV. The transitions between bands are smeared by 0.1 eV, and their lifetimes, which would smooth peaks and dips, are left out.", "A reflectance is a flat surface's at normal incidence, and the colour is that of its mirror reflection in daylight. They and ε are means over polarisations. The film is free-standing and has that mean ε, and the sunlight is AM1.5G. The sphere is far smaller than the wavelength, and a value for a range is a mean over photon energy. The dip is the lowest clear local minimum from 390 to 750 nm, and its place is only rough.", "These are the figures of the magnetic order that is given, and can change much with that order. The plasma energy and colour can be far off if the moments are false.", "The lowest plasmon is taken as the first energy at which ε₁ rises through zero with an ε₂ under 2, or under 5 if that zero is sharp. The strongest peak of energy loss can lie far higher. Over 8 eV ε₁ often grazes zero, so the plasmon can be many eV wide, and another zero could have counted. Its energy hasn't been tested against measurement.", "The remaining notes are on the crystal's structure and ground state.", "r²SCAN puts the magnetic metals Cr, Fe and Co too low in energy beside many of their compounds, so one that has been made can seem unstable, most of all where that element is among its competing phases.", "r²SCAN can give a metal moments that are too large, or that the real one lacks, and can choose the wrong order."], "structure": {"cell": {"a": 3.505, "c": 7.169}, "sites": [["Cr", "2a", 0, 0, 0], ["Co", "2c", 0, 0.5, 0.25], ["Ni", "2b", 0, 0, 0.5], ["Ni", "2d", 0, 0.5, 0.75]], "relaxed_in": "r²SCAN", "starting_structure": "a calculated one from the Alexandria database"}, "values": {"unscreened_plasma_energy_of_free_electrons_eV": 4.66, "least_unscreened_plasma_energy_over_polarisations_eV": 4.27, "polarisation_of_plasmon_and_onset": "across c", "lowest_plasmon_eV": 11.76, "interband_onset_eV": null, "reflectance_percent": {"450 nm": 64, "550 nm": 65, "633 nm": 64, "650 nm": 64}, "permittivity_at_633_nm": {"ε1": -4.2, "ε2": 34}, "dip_in_reflectance": {"wavelength_nm": 480, "reflectance_percent": 62}, "interband_ε2": {"0.5 eV": 62, "0.75 eV": 60, "1 eV": 51, "1.25 eV": 44, "1.5 eV": 39, "2 eV": 33, "3 eV": 21, "5 eV": 6.1}, "plasmonic_quality_−ε1/ε2_at_633_nm": 0.12, "colour_CIELAB": {"L*": 84, "a*": 0, "b*": 0, "C*": 0}, "sunlight_absorbed_by_an_opaque_piece_percent": 34, "daylight_through_a_10_nm_film_percent": 13, "width_of_hyperbolic_range_eV": 0.0, "absorption_of_a_small_sphere_in_water_um2_per_um3": {"400 to 700 nm": 9.1, "700 to 1350 nm": 3.4}, "mean_interband_ε2_from_800_to_2500_nm": 50}, "ground_state": {"method": "r²SCAN", "program": "dft", "energy_above_hull_meV_per_atom": 110, "magnetic_order": "ferrimagnetic"}, "notes_on_the_results": {"notes": ["The free electrons' plasma energy is 4.66 eV (4.8 across c and 4.3 along c). The plasmon is given for light polarised across c, where the crystal conducts best. That polarisation's ε₁ first rises through zero at 1.20 eV, but with an ε₂ of 40 that is too damped to count as a plasmon. The lowest zero that is sharp, or has little loss, is the plasmon at 11.76 eV.", "Up to 8 eV, the mean ε₂ of the transitions between bands has a local peak of 5.8 at 6.4 eV. For light polarised across c, the ε₂ of the transitions between bands is already over 1 at 0.3 eV, the lowest energy that is looked at, so no onset is given. A clear window, in which it stays under 1 just above the plasmon, is looked for only where the plasmon lies under 5 eV.", "The absorption of a small sphere of it in water has no strong, clear peak between 0.5 and 5 eV, but rises to 84 μm² per μm³ by 5 eV. The sphere's plasmon needs ε₁ near −3.5 and a small ε₂.", "From 1.20 eV to 1.83 eV, ε₁ is negative for one polarisation and positive for another, and that is the widest of several such stretches. But to count as hyperbolic it has to be larger in size than ε₂ in both, and no such range is 0.05 eV wide. Within that stretch it comes nearest at 1.51 eV, where ε is 3.5 + 38i across c and −11 + 43i along c."]}, "run_times": {"this_property": ["r²SCAN single point with independent-particle optics (4 atoms, 4,800 k-points, 72 bands, k·p interpolation between the k-points, spin-polarised): 5.0 min on 4 vCPUs (AMD EPYC)."]}}